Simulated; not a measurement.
{"formula": "Y8GeSe3S4", "space_group": "R-3m", "property": "orbital make-up of the electronic states", "method": {"name": "r²SCAN, with Löwdin's projections of the states", "program": "our DFT code", "known_error": "In our tests on 61 crystals, our DFT code and VASP agreed within 0.05 eV on a centre and 1 point on a share nine times in ten, but another choice of orbitals often changes a share by 10 to 60% of itself, and typically moves a centre by 0.1 eV, or by 0.3 for an early metal's d and 0.7 for a metal's p."}, "notes": ["Our DFT code projects the states on free atoms' orbitals, made orthogonal by Löwdin's method, and our own script averages over energy, so counts and shares are approximate.", "A shell's centre is the mean energy of the middle 80% of its filled states, over all its element's atoms, and its marks are the means around their 10% and 90% points. Its count includes its share of the bonds, so a formally empty shell has one too.", "Energies are from the Fermi level, and states are counted down to −17 eV. A shell may have gaps between its marks, so its centre is a mean and needn't be a level. Weight in a distant band can pull a mark far out, and the centre too.", "Densities of states are of both spins, and are converged to about 5%, except beside narrow peaks and in dips. Those at the Fermi level are averaged over about 0.1 eV, so beside a steep edge they take in its tail.", "The rest of the states lies in shells that aren't named, such as most elements' outer s, or in no orbital, as between the atoms. Most metals' empty p shells aren't projected on, so their neighbours' counts and shares take in part of that weight.", "The d shell of Y is wide enough to take in part of the neighbours' states, so its weight in the filled states and at the Fermi level can be too high.", "These states are calculated without spin–orbit coupling, which would split Se 4p."], "values": {"filled_shells": {"Y 4d": {"electrons_per_atom": 2.1, "centre_eV": null, "lower_mark_eV": null, "upper_mark_eV": -0.4}, "Ge 4s": {"electrons_per_atom": 1.3, "centre_eV": -8.84, "lower_mark_eV": -8.9, "upper_mark_eV": -7.5}, "Ge 4p": {"electrons_per_atom": 3.3, "centre_eV": -2.25, "lower_mark_eV": -3.7, "upper_mark_eV": -1.6}, "Se 4p": {"electrons_per_atom": 4.6, "centre_eV": -4.97, "lower_mark_eV": -6.2, "upper_mark_eV": -4.1}, "S 3p": {"electrons_per_atom": 4.6, "centre_eV": -5.55, "lower_mark_eV": -6.5, "upper_mark_eV": -4.6}}, "states_at_the_fermi_level_per_eV_per_atom": 0.38, "mean_states_per_eV_per_atom_in_ranges_from_the_fermi_level": {"−1.5 to 0 eV": 0.24, "−0.3 to 0 eV": 0.3, "0 to 0.3 eV": 0.4, "0 to 1.5 eV": 0.55}, "shares_at_the_fermi_level_percent": {"Y 4d": 83, "Se 4p": 4, "S 3p": 4, "Ge 4p": 2, "the rest": 7}, "states_at_the_fermi_level_per_eV_per_atom_of_its_element": {"Y 4d": 0.64, "Ge 4s": 0.004, "Ge 4p": 0.13, "Se 4p": 0.081, "S 3p": 0.057}}, "structure": {"cell": {"a": 8.01, "c": 19.645}, "sites": [["Y", "6c", 0, 0, 0.2425], ["Y", "18h", 0.1613, 0.8387, 0.0868], ["Ge", "3a", 0, 0, 0], ["Se", "9e", 0.5, 0, 0], ["S", "3b", 0, 0, 0.5], ["S", "9d", 0.5, 0, 0.5]], "relaxed_in": "r²SCAN", "starting_structure": "a calculated one from the Alexandria database"}, "ground_state": {"method": "r²SCAN", "program": "our DFT code", "energy_above_hull_meV_per_atom": 9, "magnetic_order": "none"}, "notes_on_the_results": {"notes": ["Part of Y 4d lies far down, among the s bands, which pull its lower mark down to −10.7 eV, and can pull its centre too, which comes out at −3.82 eV, so neither is given as a value.", "Within 1.5 eV of the Fermi level the density of states, per eV and atom and averaged over about 0.1 eV, is highest (0.87) at the upper end of that range. Within 1.5 eV of the Fermi level it is lowest (0.085) at the lower end of that range."]}, "run_times": {"this_property": ["Our DFT code, r²SCAN single point with density of states (16 atoms, 6×6×6 k-mesh, 10×10×10 k-mesh for the density of states): 30 s on 16 vCPUs (AMD EPYC)."]}}